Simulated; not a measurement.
{"formula": "Ta2VC2", "space_group": "C2/m", "property": "orbital make-up of the electronic states", "method": {"name": "r²SCAN, with Löwdin's projections of the states", "program": "our DFT code", "known_error": "In our tests on 61 crystals, our DFT code and VASP agreed within 0.05 eV on a centre and 1 point on a share nine times in ten, but another choice of orbitals often changes a share by 10 to 60% of itself, and typically moves a centre by 0.1 eV, or by 0.3 for an early metal's d and 0.7 for a metal's p."}, "notes": ["Our DFT code projects the states on free atoms' orbitals, made orthogonal by Löwdin's method, and our own script averages over energy, so counts and shares are approximate.", "A shell's centre is the mean energy of the middle 80% of its filled states, over all its element's atoms, and its marks are the means around their 10% and 90% points. Its count includes its share of the bonds, so a formally empty shell has one too.", "Energies are from the Fermi level, and states are counted down to −17 eV. A shell may have gaps between its marks, so its centre is a mean and needn't be a level. Weight in a distant band can pull a mark far out, and the centre too.", "Densities of states are of both spins, and are converged to about 5%, except beside narrow peaks and in dips. Those at the Fermi level are averaged over about 0.1 eV, so beside a steep edge they take in its tail.", "The rest of the states lies in shells that aren't named, such as most elements' outer s, or in no orbital, as between the atoms. Most metals' empty p shells aren't projected on, so their neighbours' counts and shares take in part of that weight.", "These states are calculated without spin–orbit coupling, which would split Ta 5d."], "values": {"filled_shells": {"Ta 5d": {"electrons_per_atom": 3.8, "centre_eV": -3.91, "lower_mark_eV": null, "upper_mark_eV": -0.9}, "V 3d": {"electrons_per_atom": 3.9, "centre_eV": -2.4, "lower_mark_eV": -6.3, "upper_mark_eV": -0.4}, "C 2p": {"electrons_per_atom": 3.3, "centre_eV": -4.85, "lower_mark_eV": -6.8, "upper_mark_eV": -2.8}}, "states_at_the_fermi_level_per_eV_per_atom": 0.39, "mean_states_per_eV_per_atom_in_ranges_from_the_fermi_level": {"−1.5 to 0 eV": 0.41, "−0.3 to 0 eV": 0.41, "0 to 0.3 eV": 0.36, "0 to 1.5 eV": 0.52}, "shares_at_the_fermi_level_percent": {"V 3d": 47, "Ta 5d": 41, "C 2p": 8, "the rest": 4}, "states_at_the_fermi_level_per_eV_per_atom_of_its_element": {"Ta 5d": 0.4, "V 3d": 0.92, "C 2p": 0.082}}, "structure": {"cell": {"a": 9.738, "b": 4.483, "c": 6.009, "beta": 113.35}, "sites": [["Ta", "4i", 0.0163, 0, 0.2637], ["Ta", "4i", 0.3275, 0, 0.9049], ["V", "4i", 0.3515, 0, 0.4006], ["C", "4i", 0.1681, 0, 0.0869], ["C", "4i", 0.4966, 0, 0.7443]], "relaxed_in": "r²SCAN", "starting_structure": "a calculated one from the Alexandria database"}, "ground_state": {"method": "r²SCAN", "program": "our DFT code", "energy_above_hull_meV_per_atom": 43, "magnetic_order": "none"}, "notes_on_the_results": {"notes": ["Part of Ta 5d lies far down, among the s bands, which pull its lower mark down to −9.5 eV, so that isn't given as a value.", "Within 1.5 eV of the Fermi level the density of states, per eV and atom and averaged over about 0.1 eV, is highest (0.73) at +1.25 eV. Within 1.5 eV of the Fermi level it is lowest (0.30) at −0.55 eV."]}, "run_times": {"this_property": ["Our DFT code, r²SCAN single point with density of states (10 atoms, 567 k-points, 3,072-point k-mesh for the density of states): 52 s on 16 vCPUs (Intel Xeon)."]}}